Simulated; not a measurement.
{"step": "HCN* → CH* + N*", "face": "NbSi₂(10-12)", "about": "Part of a network of reactions for the thermal atomic layer deposition of NbSi2 on itself. The slab was cut from the crystal at rev-vdW-DF2's lattice (a = 4.810, c = 6.607 Å), and is 7.6 Å thick, with its lowest 52% of atoms held and Si outermost. In rev-vdW-DF2 it had the lowest surface energy, by only 1 to 3%, of 24 endings of 6 low-index faces that aren't polar, each in its smallest cell, at chemical potentials midway between those of the film's equilibria with its two neighbouring solids. In rev-vdW-DF2's tests of this slab with Cl, CO and an adatom, a finer k-mesh than the energies' moved an energy of adsorption by up to 0.006 eV (0.5%), a wider cell (where the site was the same) by 0.01 eV (1.0%), and more held layers by 0.03 eV (2.5%), where the percentages are of those energies' mean size.", "method": "Plane-wave PAW DFT in our DFT code. rev-vdW-DF2 made the structures and vibrations, from starts that learned potentials proposed, and r²SCAN+rVV10, optB88-vdW and RPBE are single points on those structures. optB88-vdW is close kin to rev-vdW-DF2, so their agreement shows little, and RPBE has no dispersion, so it binds large fragments too weakly. A star marks what is adsorbed. Each fragment is alone in its cell on a clean face, where a film that grows is crowded and rough. Energies are electronic, with no zero-point energy unless they say so. The slab is Nb27Si60, with its lowest 45 atoms held, in a cell of 1.53 nm² by 22.5 Å, with a dipole correction. Its k-mesh is 2×2 shifted for structures and 3×3 shifted for energies, which are extrapolated from a Gaussian smearing of 0.2 eV. Each energy had a search for lower electronic states. rev-vdW-DF2's also tested for a magnet, and the other methods have spin only where it found one. Wavenumbers are with the slab held still, so by the reduced mass the stretch of a bond to one of its atoms is too low, by up to about half where that atom is much the lighter. Reactants and products are each at their lowest found, and apart, from runs that aren't among those timed here. Free molecules and solids were relaxed in rev-vdW-DF2 too, in cells and meshes of their own, and each method has one cutoff for them and the slab. Atoms count as bonded within 1.22 times the sum of their covalent radii plus 0.1 Å, and hollows of different stacking aren't told apart.", "search": "The learned potential PET-MAD began 18 scans and 40 guesses with the bonds half made, and refined the lowest, which it also tried at 24 other places. Another learned potential climbed from 32 copies of the lowest tops. A second search began from a low pose of HCN* that DFT had relaxed, and DFT also tried pulling that apart. DFT tried 2 of the lowest paths, and a lower one may exist. Moves between sites and conformers are taken to be faster than the step. One calculator jumped between all these structures, which is the likely cause of any warning on its trajectory's energy.", "known_errors": ["Against 15 barriers of small molecules on Ru, Rh, Ir and NiAl, derived from measurements (three are those of functionals that match molecular beams, one of them RPBE), the mean absolute error was 0.41 eV (46% of the mean size) in rev-vdW-DF2, 0.50 (55%) in r²SCAN+rVV10, 0.35 (39%) in optB88-vdW and 0.16 (18%) in RPBE. On average rev-vdW-DF2 put the 7 from the gas 0.56 eV (77%) too low, the 5 splittings on the surface 0.29 eV (31%) too low and the 3 recombinations 0.28 eV (22%) too high. In rev-vdW-DF2, 29 differences between them of over 0.2 eV (0.87 on average) were 58% off, and 86% had the right sign. So rev-vdW-DF2 missed our pass mark (0.2 eV and 25%, with differences under 50% off and 85% right in sign). RPBE met it. Trends between faces are barely tested. No measured case had a halogen, a precursor or a large ligand, or was on Mo or a silicide.", "A random 162 steps were searched again on PET-MAD alone, about three times as hard and from another seed. In rev-vdW-DF2 its top was over 0.1 eV lower (about 14% of a typical barrier) in 24, and that much higher in 11. Only 10 of the lower ones were converged saddles that lead to the products, and those were at most 0.5 eV lower.", "As a test of the program alone, VASP made r²SCAN+rVV10 single points on the same structures for 1099 steps of smaller fragments without spin. Its barriers differed from our DFT code's by a mean 0.004 eV (0.6% of their mean size), and by at most 0.03."], "outcome": "The top is a saddle that was converged on DFT's forces, with a negative curvature along its mode. DFT relaxations from its two sides gave the structures before and after it. Those could stop at 0.05 eV/Å, so either may be a shelf and no true minimum.", "top_above_the_reactants_eV": {"rev-vdW-DF2": 0.93, "r²SCAN+rVV10": 1.04, "optB88-vdW": 0.93, "RPBE": 0.95, "range": "0.11 eV, 11% of their mean size (0.11 eV without RPBE)"}, "top_above_the_free_molecule_eV": {"rev-vdW-DF2": -1.25, "r²SCAN+rVV10": -1.26, "optB88-vdW": -1.19, "RPBE": -0.42, "range": "0.84 eV, 82% of their mean size (0.07 eV without RPBE)", "signs": "agree"}, "reaction_energy_eV": {"rev-vdW-DF2": -0.7, "r²SCAN+rVV10": -0.76, "optB88-vdW": -0.79, "RPBE": -0.65, "range": "0.14 eV, 19% of their mean size (0.09 eV without RPBE)", "signs": "agree"}, "rates": {"about": "By transition-state theory, at kT/h over the highest in free energy of the top and the two sides, with no tunnelling, diffusion or count of equivalent paths. Where two fragments meet, a constant is per site, and is to be multiplied by both coverages. The adsorbate's atoms vibrate harmonically on a rigid slab, with imaginary modes and those under 50 cm⁻¹ raised to that, which understates the entropy of what is loosely bound.", "°C": [200, 300, 400], "forward": {"rev-vdW-DF2_zero_point_change_to_the_top_eV": -0.09, "rev-vdW-DF2_prefactor_over_the_top_at_300_°C_per_s": "1.2e+13", "log10_rate_constant_per_s": {"rev-vdW-DF2": [4.0, 5.7, 6.8], "r²SCAN+rVV10": [2.8, 4.7, 6.0], "optB88-vdW": [4.0, 5.7, 6.8], "RPBE": [3.8, 5.5, 6.7], "range": [1.2, 1.0, 0.8], "range_without_RPBE": [1.2, 1.0, 0.8]}}, "backward": {"rev-vdW-DF2_zero_point_change_to_the_top_eV": -0.03, "rev-vdW-DF2_prefactor_over_the_top_at_300_°C_per_s": "8.7e+12", "log10_rate_constant_per_s": {"rev-vdW-DF2": [-4.1, -1.1, 1.0], "r²SCAN+rVV10": [-6.0, -2.6, -0.3], "optB88-vdW": [-5.1, -1.9, 0.3], "RPBE": [-3.8, -0.8, 1.2], "range": [2.2, 1.8, 1.5], "range_without_RPBE": [1.9, 1.5, 1.3]}}, "from_the_gas": {"about": "Of an ideal gas that is trapped at every collision, and then either leaves or takes this step, on 15 sites a nm².", "collisions_per_site_and_s_at_10_Pa": [16000.0, 14000.0, 13000.0], "log10_chance_per_collision": {"rev-vdW-DF2": [0.0, 0.0, 0.0], "r²SCAN+rVV10": [0.0, 0.0, 0.0], "optB88-vdW": [0.0, 0.0, 0.0], "RPBE": [-0.2, -0.6, -1.0], "range": [0.2, 0.6, 1.0], "range_without_RPBE": [0.0, 0.0, 0.0]}}}, "in_rev-vdW-DF2": {"apart": {"HCN*": "C to 1 Nb and 1 Si; N to 1 Nb and 2 Si", "CH*": "C to 1 Nb and 2 Si", "N*": "N to 2 Nb and 1 Si"}, "along_the_path": {"before": {"eV_against_the_top_on_the_structures_mesh": -0.43, "parting_C1–N3_Å": 1.4, "bonded": "C to 1 Nb and 1 Si; N to 2 Nb and 1 Si"}, "top": {"eV_against_the_top_on_the_structures_mesh": 0.0, "parting_C1–N3_Å": 1.78, "bonded": "C to 1 Nb and 2 Si; N to 2 Nb and 1 Si"}, "after": {"eV_against_the_top_on_the_structures_mesh": -1.57, "parting_C1–N3_Å": 2.98, "bonded": "C to 1 Nb and 2 Si; N to 2 Nb and 1 Si"}}, "at_the_top": {"bonds_to_the_slab_Å": {"C1–Si(s)": [1.94, 2.14], "C1–Nb(s)": [2.23], "N3–Si(s)": [1.81], "N3–Nb(s)": [2.16, 2.17]}, "own_bonds_Å": {"C1–H2": 1.09, "C1–N3": 1.78}, "bader_charge_e": -2.43, "bader_charges_e": {"C1": -1.09, "H2": 0.11, "N3": -1.46}, "work_function_eV": {"clean": 4.98, "with_it": 4.79}, "d_band_centre_of_the_bonded_atoms_when_clean_eV": 0.6, "largest_move_of_a_slab_atom_Å": 0.38, "wavenumbers_cm-1": "512i 323 401 467 537 551 719 931 3050", "structure_Å": "C1 0.00 0.00 0.33; H2 0.01 0.01 1.43; N3 0.80 -1.57 0.05; Nb(s) -0.42 -0.97 -1.64; Si(s) 0.63 1.58 -0.59; Si(s) -2.11 0.20 0.05; Nb(s) 2.57 -2.04 -1.12; Si(s) 0.20 -3.26 -0.21"}}, "notes": ["No barrier was sought between the gas and its adsorbed state."], "notes_on_the_results": {"doubts": ["N* moves an atom of the slab by 0.78 Å, so it doesn't simply lie on the face as that was cut."]}, "run_times": ["a search for a fragment's poses with the learned potential PET-MAD (90 atoms): 208 s on 16 vCPUs (Intel Xeon).", "a search for a step's saddles with the learned potential PET-MAD, 2 runs (90 atoms): 401 to 739 s each on 16 vCPUs (AMD EPYC, Intel Xeon).", "rev-vdW-DF2 search for a saddle and its ends in our DFT code, with the learned potential PET-MAD choosing the steps, 3 runs (90 atoms): 536 to 4,204 s each on 16 vCPUs (AMD EPYC, Intel Xeon).", "rev-vdW-DF2 relaxation of a slab in our DFT code (87 atoms): 33 s on 16 vCPUs (AMD EPYC).", "rev-vdW-DF2 single point on a slab in our DFT code, with a search for lower electronic states, 3 runs (87 to 90 atoms): 16 to 812 s each on 16 vCPUs (AMD EPYC, Intel Xeon).", "r²SCAN+rVV10 single point on a slab in our DFT code, with a search for lower electronic states, 2 runs (87 to 90 atoms): 116 to 126 s each on 16 vCPUs (AMD EPYC).", "optB88-vdW single point on a slab in our DFT code, with a search for lower electronic states, 2 runs (87 to 90 atoms): 36 to 41 s each on 16 vCPUs (AMD EPYC).", "RPBE single point on a slab in our DFT code, with a search for lower electronic states, 2 runs (87 to 90 atoms): 31 to 58 s each on 16 vCPUs (AMD EPYC, Intel Xeon).", "searches for saddles and their ends with a learned potential, and not DFT (90 atoms): 17 s on one shared H100.", "rev-vdW-DF2 force constants of an adsorbate by finite differences in our DFT code (90 atoms): 369 s on 16 vCPUs (AMD EPYC)."]}